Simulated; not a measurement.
{"material": "amorphous Hf₈₅Si₁₅ oxynitride with 22% N", "nominal_atomic_percent": {"Hf": 30.34, "N": 14.15, "O": 50.16, "Si": 5.35}, "how_its_cells_were_made": "The learned potential PET-MAD-S 1.6 cooled 6 melts of about 99 atoms (starting temperature 4300 to 4500 K) at 95 to 290 K/ps, with its pressure corrected to DFT's, to 45% of their starting temperature, and then to 300 K in a few ps. VASP, in r²SCAN+rVV10 without spin, then relaxed each glass's atoms and volume at 0 K. Springs kept the hot anions from pairing. So fast a quench leaves more disorder than a real glass has, and the composition may really crystallise or unmix.", "cells": 6, "density": {"method": "The volume that VASP's r²SCAN+rVV10 gave after the learned potential's quench.", "known_error": "It was 4% from the measured density (root mean square) in 45 oxide glasses and dense films.", "g_per_cm3": 8.68}, "thermal_conductivity": {"method": "Calculated by the harmonic theory of Allen and Feldman, in r²SCAN+rVV10 without spin, by our plane-wave PAW DFT code. That relaxed each cell's atoms again at its volume, to 0.003 eV/Å, and found its force constants by perturbation theory, at 500 eV and Γ. They were interpolated to 4×4×4 wavevectors, with the long-ranged forces of the Born charges. A mode's diffusivity sums its couplings to the others by the heat flux, and we gave that sum's delta function a Gaussian's standard deviation of 1.2 meV, which is four spacings of the lower half of the modes. The modes have Bose–Einstein statistics, and the structure is frozen at every temperature. Anharmonicity, the long free paths of sound waves, any electrons' heat and a film's interfaces are left out.", "known_error": "It usually reads low, and it failed its check on films. For about 55 bulk oxide glasses at room temperature, it gave a median 0.8 of the measured value, and 0.65 to 1.1 for eight in ten. About a quarter of those were measured as diffusivities, which we multiplied by our own heat capacities. For 19 oxide and nitride films the median was 0.8 too, but that range was 0.5 to 1.6, and it predicted the changes between one laboratory's films no better than assuming none. In–Zn and In–Ga–Zn oxides read 0.45 to 0.75, and no oxide of Hf or Zr could be checked. Other temperatures are nearly unchecked, and the cold values can be much lower still, as Si₃N₄'s was at 100 K.", "numerical_tests": "In tests on three to fourteen oxide cells each, other k-points, a higher cutoff or HSE06 moved the value at 300 K by under 2%. Twice the atoms moved Al₂O₃'s by 2%, and SiO₂'s by −1 ± 8%. VASP's force constants, with our own sum, agreed within 3% in two cells.", "at_300_k_w_per_m_k": 0.763, "its_standard_error_over_the_cells": 0.02, "by_cell_at_300_k_w_per_m_k": {"1": 0.707, "2": 0.758, "3": 0.779, "4": 0.821, "5": 0.73, "6": 0.782}, "thermal_diffusivity_at_300_k_mm2_per_s": 0.317, "by_temperature_w_per_m_k": {"100 K": 0.374, "150 K": 0.514, "200 K": 0.622, "250 K": 0.703, "300 K": 0.763, "400 K": 0.839, "500 K": 0.883, "600 K": 0.91}}, "minimum_thermal_conductivity": {"method": "Cahill and Pohl's formula, for comparison, with the speeds of sound from Voigt's averages of VASP's r²SCAN+rVV10 elastic constants. For those a learned potential proposed how the ions follow a strain.", "known_error": "For about 75 oxides and nitrides, the value at 300 K was a median 1.0 times the measured one, and 0.7 to 1.6 for eight in ten. Such cells' Young's moduli average about a fifth under the measured ones, so the speeds are probably a tenth low.", "longitudinal_and_transverse_speeds_km_per_s": [4.91, 2.52], "at_300_k_w_per_m_k": 0.92, "at_high_temperature_w_per_m_k": 1.0}, "thermodynamics": {"method": "Our harmonic sums over the same r²SCAN+rVV10 modes of our DFT code, at constant volume.", "known_error": "They weren't checked against measurements. They leave out anharmonicity, expansion, the glass transition and the configurational entropy.", "heat_capacity_j_per_g_k": {"100 K": 0.117, "150 K": 0.172, "200 K": 0.217, "250 K": 0.251, "300 K": 0.278, "400 K": 0.312, "500 K": 0.333, "600 K": 0.346}, "vibrational_entropy_at_300_k_j_per_k_and_mole_of_atoms": 19.4, "zero_point_energy_mev_per_atom": 73.2}, "vibrations": {"method": "Our sums over the same harmonic r²SCAN+rVV10 modes and Allen–Feldman diffusivities of our DFT code, with the cells pooled. A participation ratio is 1 where all atoms share a mode's energy equally.", "known_error": "They weren't checked against measurements. In four cells of various glasses, VASP's wavenumbers agreed within about 5 cm⁻¹ (root mean square). So small a cell describes the lowest band poorly, and overstates a localised mode's participation ratio.", "columns": ["per cent of the modes", "their mean diffusivity in mm²/s", "per cent of the conductivity at 300 K", "their mean participation ratio at Γ", "per cent of the infrared intensity at Γ, by the Born charges of every cell"], "by_wavenumber_per_cm": {"0 to 100": [9.8, 0.512, 21.5, 0.22, 0.7], "100 to 200": [18.6, 0.341, 26.4, 0.27, 3.9], "200 to 300": [14.0, 0.236, 12.7, 0.33, 13.3], "300 to 400": [12.3, 0.293, 12.4, 0.32, 20.0], "400 to 500": [12.7, 0.289, 11.0, 0.32, 20.7], "500 to 600": [11.8, 0.277, 8.2, 0.29, 15.6], "600 to 700": [7.4, 0.314, 4.7, 0.26, 7.7], "700 to 800": [6.1, 0.221, 2.2, 0.17, 5.6], "800 to 900": [3.6, 0.129, 0.6, 0.09, 4.9], "900 to 1000": [2.3, 0.09, 0.2, 0.06, 4.1], "1000 to 1100": [1.2, 0.089, 0.1, 0.05, 3.0], "1100 to 1200": [0.1, 0.026, 0.0, 0.02, 0.4]}}, "dielectric_response": {"method": "Perturbation theory in r²SCAN+rVV10 by our DFT code, on a shifted 2×2×2 mesh, with the ions' part from the harmonic modes at Γ. One soft mode can dominate that part in a cell, so these are medians over every cell.", "known_error": "These weren't themselves checked against measurements. In 356 oxide cells both constants were a median 2% above those of a method in VASP, whose static constant erred by about 25% against measured oxides. That one was 1.6 to 1.8 times too high for five of nine films with much La or Zr, and only 0.4 to 0.6 of the four highest measured constants, those of Nb₂O₅, SrTa₂O₆, LaLuO₃ and a bismuth borate.", "electronic_dielectric_constant": 4.64, "static_dielectric_constant": 19.3, "mean_born_charges_e": {"Hf": 4.88, "N": -2.95, "O": -2.48, "Si": 3.51}}, "notes_on_the_results": {"remarks": ["1 of the 6 melts showed Bragg peaks at first, and ended amorphous only when cooled again, faster."]}, "run_times": ["r²SCAN+rVV10 relaxation, perturbation theory with a field and Allen–Feldman sums in our DFT code, 6 runs (98 to 101 atoms): 815 to 917 s each on 16 vCPUs (AMD EPYC)."]}